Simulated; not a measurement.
{"formula": "La6GeSb5", "space_group": "C2/m", "property": "orbital make-up of the electronic states", "method": {"name": "r²SCAN+rVV10, with Löwdin's projections of the states", "program": "our DFT code", "known_error": "In our tests on 61 crystals, our DFT code and VASP agreed within 0.05 eV on a centre and 1 point on a share nine times in ten, but another choice of orbitals often changes a share by 10 to 60% of itself, and typically moves a centre by 0.1 eV, or by 0.3 for an early metal's d and 0.7 for a metal's p."}, "notes": ["Our DFT code projects the states on free atoms' orbitals, made orthogonal by Löwdin's method, and our own script averages over energy, so counts and shares are approximate.", "A shell's centre is the mean energy of the middle 80% of its filled states, over all its element's atoms, and its marks are the means around their 10% and 90% points. Its count includes its share of the bonds, so a formally empty shell has one too.", "Energies are from the Fermi level, and states are counted down to −12 eV, or −17 for La 5d, Ge 4s, Ge 4p, Sb 5s and Sb 5p. A shell may have gaps between its marks, so its centre is a mean and needn't be a level. Weight in a distant band can pull a mark far out, and the centre too.", "Densities of states are of both spins, and are converged to about 5%, except beside narrow peaks and in dips. Those at the Fermi level are averaged over about 0.1 eV, so beside a steep edge they take in its tail.", "The rest of the states lies in shells that aren't named, such as most elements' outer s, or in no orbital, as between the atoms. Most metals' empty p shells aren't projected on, so their neighbours' counts and shares take in part of that weight.", "The d shell of La is wide enough to take in part of the neighbours' states, so its weight in the filled states and at the Fermi level can be too high.", "The f shell of La is empty in the free atom, so its count is mixed in from other states, and its weight in the filled states and at the Fermi level depends much on the projection.", "These states are calculated without spin–orbit coupling, which would split Sb 5p."], "structure": {"cell": {"a": 7.947, "b": 13.743, "c": 7.937, "beta": 109.6}, "sites": [["La", "4i", 0.2434, 0, 0.7534], ["La", "8j", 0.2443, 0.1629, 0.2443], ["Ge", "2a", 0, 0, 0], ["Sb", "2d", 0, 0.5, 0.5], ["Sb", "4g", 0, 0.334, 0], ["Sb", "4h", 0, 0.1704, 0.5]], "relaxed_in": "r²SCAN+rVV10", "starting_structure": "a calculated one from the Alexandria database"}, "values": {"filled_shells": {"La 5d": {"electrons_per_atom": 2.0, "centre_eV": null, "lower_mark_eV": null, "upper_mark_eV": -0.4}, "La 4f": {"electrons_per_atom": 0.1, "centre_eV": -0.85, "lower_mark_eV": -3.7, "upper_mark_eV": -0.1}, "Ge 4s": {"electrons_per_atom": 1.5, "centre_eV": -6.93, "lower_mark_eV": -7.1, "upper_mark_eV": -6.7}, "Ge 4p": {"electrons_per_atom": 3.1, "centre_eV": -0.6, "lower_mark_eV": -3.4, "upper_mark_eV": -0.1}, "Sb 5s": {"electrons_per_atom": 1.5, "centre_eV": -8.21, "lower_mark_eV": -8.7, "upper_mark_eV": -7.9}, "Sb 5p": {"electrons_per_atom": 3.8, "centre_eV": -1.42, "lower_mark_eV": -3.0, "upper_mark_eV": -0.6}}, "states_at_the_fermi_level_per_eV_per_atom": 0.53, "mean_states_per_eV_per_atom_in_ranges_from_the_fermi_level": {"−1.5 to 0 eV": 1.33, "−0.3 to 0 eV": 0.83, "0 to 0.3 eV": 0.25, "0 to 1.5 eV": 0.23}, "shares_at_the_fermi_level_percent": {"Sb 5p": 33, "Ge 4p": 28, "La 5d": 26, "La 4f": 9, "the rest": 3}, "states_at_the_fermi_level_per_eV_per_atom_of_its_element": {"La 5d": 0.28, "La 4f": 0.092, "Ge 4s": 0.002, "Ge 4p": 1.79, "Sb 5s": 0.003, "Sb 5p": 0.42}}, "ground_state": {"method": "r²SCAN+rVV10", "program": "our DFT code", "energy_above_hull_meV_per_atom": 55, "magnetic_order": "none"}, "notes_on_the_results": {"notes": ["Part of La 5d lies far down, among the s bands, which pull its lower mark down to −6.8 eV, and can pull its centre too, which comes out at −1.67 eV, so neither is given as a value.", "Within 1.5 eV of the Fermi level the density of states, per eV and atom and averaged over about 0.1 eV, is highest (2.41) at −1.30 eV. It stays above half of that from −1.48 to −0.68 eV. Within 1.5 eV of the Fermi level it is lowest (0.082) at +0.45 eV."]}, "run_times": {"this_property": ["Our DFT code, r²SCAN+rVV10 single point with density of states (12 atoms, 180 k-points, 900-point k-mesh for the density of states): 89 s on 16 vCPUs (AMD EPYC)."]}}